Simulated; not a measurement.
{"formula": "Ba8Sr2Zn", "space_group": "Immm", "property": "relaxed structure and formation energy", "method": {"name": "r²SCAN", "program": "dft", "known_error": "On alloys and other crystals with few anions or none in our tests, it missed measured formation enthalpies by 0.05 eV per atom and volumes by 1.5% on average. Its competing phases and elements may have used any of our builds. Put on one zero, their energies agreed within 0.13 meV per atom in nine of ten, but about one magnetic run in fifty ended in another state."}, "notes": ["DFT took every step of the relaxation. No distortion of lower symmetry was looked for, except any that an order of spins or orbitals brings, so the crystal may be unstable against one.", "The hull is built from a list of measured and predicted phases of these elements, in the same method. Most of those were relaxed by a learned potential and then loosely by DFT, which in a few left the potential's cell as it was.", "The states at the Fermi level are averaged over about 0.1 eV.", "A label such as Ba1 counts that element's sites, in the structure's order.", "The formation energy is relative to bcc Ba, fcc Sr (ferromagnetic in r²SCAN, unlike the real metal; the moments lower that metal by about 8 meV per Sr atom) and hcp Zn.", "Our list of phases has no other structure of this formula, so none was compared.", "r²SCAN can give a metal moments that are too large, or that the real one lacks, and can choose the wrong order."], "caution": "Some of these results are doubtful; see the notes after them.", "structure": {"cell": {"a": 6.909, "b": 8.809, "c": 21.39}, "sites": [["Ba", "4g", 0, 0.2344, 0], ["Ba", "4i", 0, 0, 0.1945], ["Ba", "8l", 0, 0.2515, 0.3801], ["Sr", "4j", 0.5, 0, 0.3085], ["Zn", "2b", 0, 0.5, 0.5]], "relaxed_in": "r²SCAN", "before_relaxation": {"source": "a calculated one from the Alexandria database", "space_group": "C2/m", "cell": {"a": 22.445, "b": 6.551, "c": 8.436, "beta": 94.55}, "sites": [["Ba", "4i", 0.0872, 0, 0.3788], ["Ba", "4i", 0.1365, 0, 0.8836], ["Ba", "4i", 0.3218, 0, 0.8505], ["Ba", "4i", 0.4781, 0, 0.2256], ["Sr", "4i", 0.2862, 0, 0.3574], ["Zn", "2a", 0, 0, 0]]}}, "values": {"formation_energy_eV_per_atom": -0.019, "energy_above_hull_meV_per_atom": 36, "cohesive_energy_eV_per_atom": 1.96, "band_gap_eV": 0.0, "states_at_fermi_level_per_eV_per_atom": 0.8, "unenhanced_sommerfeld_coefficient_mJ_per_K2_per_mol_of_atoms": 1.88, "density_g_per_cm3": 3.42, "volume_Å3_per_atom": 59.17, "magnetic_order": "ferromagnetic", "kind_of_order_is_decided_in_this_method": false, "net_moment_μB_per_formula_unit": 0.75, "dimensions_of_bonding": 3, "is_polar": false, "nearest_neighbours_Å": {"Ba–Zn": 3.37, "Ba–Sr": 4.23}, "neighbours": {"Ba1": "2 Zn at 4.02 Å, 8 Ba at 4.13 to 4.68 Å and 2 Sr at 4.72 Å", "Ba2": "4 Sr (2 at 4.23 and 2 at 4.40 Å) and 8 Ba (4 at 4.39, 2 at 4.55 and 2 at 4.64 Å) [anticuboctahedron]", "Ba3": "1 Zn at 3.37 Å, 7 Ba at 4.30 to 4.55 Å and 3 Sr (2 at 4.38 and 1 at 4.59 Å)", "Sr": "12 Ba at 4.23 to 4.72 Å [anticuboctahedron]", "Zn": "8 Ba (4 at 3.37 and 4 at 4.02 Å) [distorted cube]"}, "lowest_mixture_of_other_formulas": [{"formula": "Ba13Sr2", "space_group": "P-1", "share_of_atoms": 0.623, "formation_energy_eV_per_atom": -0.022, "structure_is_from": "Alexandria"}, {"formula": "Ba2Zn", "space_group": "I4/mmm", "share_of_atoms": 0.273, "formation_energy_eV_per_atom": -0.149, "structure_is_from": "the Materials Project"}, {"formula": "BaSr17", "space_group": "C2/m", "share_of_atoms": 0.105, "formation_energy_eV_per_atom": -0.006, "structure_is_by_analogy": true}], "energy_above_that_mixture_meV_per_atom": 36}, "notes_on_the_results": {"notes": ["The crystal's relaxation began in space group C2/m with 11 atoms in the primitive cell, and ended within 0.03 Å of the higher symmetry of space group Immm.", "Started from a learned potential's guess instead, DFT relaxes the crystal into another form, which isn't clearly lower.", "The magnetic order is undecided, since no order with opposed spins was tried."]}, "run_times": {"relaxation_and_ground_state": ["The learned potential PET-MAD, first guess at the structure, which DFT may not use (11 atoms): 12 s on 4 vCPUs (AMD EPYC).", "r²SCAN single point, 4 runs (11 atoms): from 25 s (64 k-points, light settings) to 69 s (25 k-points, spin-polarised) on 4 vCPUs (AMD EPYC), summing to 3.0 min.", "r²SCAN single point, 20 runs (spin-polarised, light settings): from 16 s (11 atoms, 48 k-points) to 2.3 min (22 atoms, 32 k-points) on 16 vCPUs, summing to 21 min.", "r²SCAN relaxation, 14 runs: from 17 s (11 atoms, 162 k-points, 2 steps) to 4.8 min (11 atoms, 80 k-points, spin-polarised, 6 steps) on 16 vCPUs (AMD EPYC), summing to 29 min.", "r²SCAN relaxation, 2 runs (22 atoms, spin-polarised): 8.8 min (80 k-points, 2 steps) and 32 min (40 k-points, 11 steps) on 32 vCPUs (AMD EPYC).", "r²SCAN single point (22 atoms, 96 k-points, spin-polarised): 17 min on 16 vCPUs (AMD EPYC).", "r²SCAN single point with band energies (11 atoms, 144 k-points, bands at 110 k-points, spin-polarised): 93 s on 16 vCPUs (AMD EPYC).", "Together these used 41 vCPU-hours."]}}